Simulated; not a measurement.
{"formula": "ZnWO4", "space_group": "P2/c", "property": "the optical frequencies, with the atoms that move in each", "method": {"name": "lattice dynamics at Γ, starting from the crystal as relaxed in HSE06+D3", "program": "our DFT code", "run_in": "HSE06+D3", "as_run": ["Our DFT code calculated the vibrations at Γ by perturbation theory in HSE06+D3, for the relaxed crystal. The force constants come from a coarser k-mesh than usual, and are corrected by the change that r²SCAN shows between the two."], "in_general": "The harmonic frequencies at the zone centre of the primitive cell are calculated in the ground state's own method and magnetic order, for a metal or an insulator. They leave out the longitudinal shift, anharmonicity and the rest of the zone, so they can't show that a crystal is stable. Against 15 or more crystals' measurements, r²SCAN's and HSE06's highest frequency was typically 2 or 3% off, more if soft. Our DFT code gives the force constants, or VASP the forces on displaced atoms, from which our own scripts take them. The scripts impose the crystal's symmetry and the acoustic sum rule, and find the modes."}, "notes": ["Our DFT code calculated the vibrations at Γ by perturbation theory in HSE06+D3, for the relaxed crystal. The force constants come from a coarser k-mesh than usual, and are corrected by the change that r²SCAN shows between the two."], "values": {"lowest_optical_vibration_at_Γ_in_cm⁻¹": 91, "highest_vibration_at_Γ_without_the_longitudinal_shift_in_cm⁻¹": 940}, "structure": {"cell": {"a": 4.659, "b": 5.688, "c": 4.887, "beta": 90.58}, "sites": [["Zn", "2e", 0, 0.1807, 0.25], ["W", "2f", 0.5, 0.6827, 0.25], ["O", "4g", 0.2449, 0.1242, 0.598], ["O", "4g", 0.2839, 0.3951, 0.0633]], "relaxed_in": "HSE06+D3", "starting_structure": "a measured one from the Crystallography Open Database"}, "notes_on_the_results": {"notes": ["Optical vibrations at Γ in cm⁻¹, each with the element that has the largest share of its kinetic energy: 91 (77% W), 125 (61% Zn), 143 (51% Zn), 148 (75% Zn), 160 (79% Zn), 172 (74% Zn), 182 (75% Zn), 194 (75% O), 202 (53% W), 246 (83% O), 265 (86% O), 281 (42% W), 283 (98% O), 284 (63% O), 321 (98% O), 328 (96% O), 349 (87% O), 350 (98% O), 368 (92% O), 420 (98% O), 442 (100% O), 472 (98% O), 525 (98% O), 531 (96% O), 561 (100% O), 564 (90% O), 677 (96% O), 686 (97% O), 727 (97% O), 779 (89% O), 805 (91% O), 897 (99% O), 940 (97% O). In a polar crystal these are the transverse frequencies.", "Each element's frequency in cm⁻¹, if one of its atoms moved in every primitive cell, all in step, with the other atoms held, as a root mean square over sites and directions: Zn 175, W 262 and O 532. The root mean square of all the frequencies at Γ, with the three acoustic ones as zero, is 453 cm⁻¹."]}, "run_times": {"this_calculation": ["Our DFT code, HSE06+D3 DFPT Γ-point phonons with their ground state (12 atoms, 36 k-points): 15 min on 16 vCPUs (Intel Xeon).", "Our DFT code, r²SCAN DFPT Γ-point phonons with their ground state, 2 runs (12 atoms): 75 s (36 k-points) and 91 s (72 k-points) on 16 vCPUs.", "Together these used 4.7 vCPU-hours."]}}